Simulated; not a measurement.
{"material": "Sr(111) on Ga-ended Ti₂GaC(0001) (211 MAX structure)", "family": "metal films on conducting carbides and nitrides", "design": {"metal": "Sr(111)", "substrate": "Ti2GaC(0001):Ga"}, "interface": "Sr(111) on Ga-ended Ti₂GaC(0001) (211 MAX structure)", "metal_structure": "fcc", "model": "A clean film on a clean face, at 0 K. It is strained to a common cell with at least six of its atoms to a layer, and never to a smaller one or a multiple of that, even where the two lattices match, so it usually meets the face at many different sites. The work of adhesion is the work to part them, or twice the metal's surface energy if that is less. The contact angle follows from it by the Young–Dupré equation.", "method": "r²SCAN+rVV10 with PAW at 450 eV, in the DFT code. The learned potential PET-MAD searched for the face's reconstruction and the film's placing, and DFT relaxed the lowest that it found, with the ceramic's lower half held and the film's outer layers rigid. There is no dipole correction. Each material's crystal and surface energy, and an insulator's band edges, were calculated once beforehand, and aren't among this design's timed runs.", "check_against_measurements": {"summary": "The work of adhesion was compared with published wetting, mostly read at second hand (Samsonov 1980, Xiao 1996, Nicholas 1998, Frage 2002, and others). Nearly all is of liquid drops, whose works were divided by 0.78, the median ratio of the liquids' measured tensions to the calculated surface energies. Only six pairs on these crystals were scored, too few for a verdict. Changes between Ag, Cu, Co and Ni on TiN were 0.89 J/m² off, against 1.68 for predicting none. The one change of substrate was 2.7 J/m² off, against a single doubtful angle for Co on ZrN, so the least change is supported only for a change of metal. On TiN and TiC, Ag, Cu, Co and Sn came out 0.5 to 1.2 J/m² too high. Pairs that reacted in the laboratory or were disputed were left out, though some are allowed here, such as Co on TiC. The angle was not scored, and the height is unchecked. Those six are all on the rock salt structure. Two that were found later, Cu on Mo₂C and Ag on Ti₂SnC, were missed by 0.1 and 0.2 J/m². The second was calculated to wet fully, so its value is just twice silver's surface energy. The other structures are unchecked, as are films of Sb, Bi and compounds.", "properties": {"work of adhesion": {"bar": "missed, with an error in a change of 1.30 J/m² where at most 0.45 was allowed, on 4 independent changes where 8 were needed", "least_change_taken_as_resolved": "1.5 J/m²"}}}, "known_limit": "The work to part is the strained film's, while the metal's surface energy is the unstrained one. The contact angle, the cap on the work of adhesion and any interface energy therefore mix the two, and may be biased where the strain changes the film's area by over 5%, as it does in this cell. The size of that bias wasn't calculated.", "warnings": ["This face's ending names its highest atoms, or an ionic crystal's highest cation, which needn't make up its whole outer plane."], "work_of_adhesion_J_per_m2": 0.86, "work_to_part_J_per_m2": 1.83, "work_to_part_before_sides_relax_J_per_m2": 2.12, "work_to_part_by_PET_MAD_J_per_m2": 1.65, "given_back_as_sides_relax_J_per_m2": {"film": 0.04, "ceramic": 0.25}, "contact_angle_degrees": 0, "metal_surface_energy_J_per_m2": 0.43, "ceramic_surface_energy_mean_of_both_faces_J_per_m2": 2.48, "first_layer_above_highest_ceramic_atom_angstrom": 2.4, "first_layer_to_nearest_ceramic_atom": {"Sr–Ti": {"least_angstrom": 4.34, "mean_angstrom": 4.86, "film_atoms": 7, "film_atoms_near_the_least": 1, "near_means_within_angstrom": 0.35}, "Sr–C": {"least_angstrom": 5.79, "mean_angstrom": 6.01, "film_atoms": 7, "film_atoms_near_the_least": 4, "near_means_within_angstrom": 0.35}, "Sr–Ga": {"least_angstrom": 3.08, "mean_angstrom": 3.13, "film_atoms": 7, "film_atoms_near_the_least": 7, "near_means_within_angstrom": 0.35}}, "in_the_top_angstrom_of_a_cell_of_the_bare_face": "1 Ga", "area_angstrom2": 105.5, "film_principal_strains": [-0.0274, -0.0274], "angle_as_laid_between_film_shortest_in_plane_bond_and_face_shortest_repeat_degrees": 5.2, "k_mesh": [3, 3, 1], "crystals": ["Ti₂GaC is indexed in P63/mmc, with a = 3.061 Å, c = 13.313 Å, as DFT relaxed it. It started from the Materials Project's entry mp-12537, which PET-MAD relaxed first."], "structure_relaxed_by_PET_MAD": {"cell_angstrom": [[-10.714, 2.651, 0.0], [3.061, -10.604, 0.0], [0.0, 0.0, 35.495]], "elements": ["Ti", "Ti", "Ti", "Ti", "Ti", "Ti", "Ti", "Ti", "Ti", "Ti", "Ti", "Ti", "Ti", "C", "C", "C", "C", "C", "C", "C", "C", "C", "C", "C", "C", "C", "Ti", "Ti", "Ti", "Ti", "Ti", "Ti", "Ti", "Ti", "Ti", "Ti", "Ti", "Ti", "Ti", "Ga", "Ga", "Ga", "Ga", "Ga", "Ga", "Ga", "Ga", "Ga", "Ga", "Ga", "Ga", "Ga", "Ti", "Ti", "Ti", "Ti", "Ti", "Ti", "Ti", "Ti", "Ti", "Ti", "Ti", "Ti", "Ti", "C", "C", "C", "C", "C", "C", "C", "C", "C", "C", "C", "C", "C", "Ti", "Ti", "Ti", "Ti", "Ti", "Ti", "Ti", "Ti", "Ti", "Ti", "Ti", "Ti", "Ti", "Ga", "Ga", "Ga", "Ga", "Ga", "Ga", "Ga", "Ga", "Ga", "Ga", "Ga", "Ga", "Ga", "Sr", "Sr", "Sr", "Sr", "Sr", "Sr", "Sr", "Sr", "Sr", "Sr", "Sr", "Sr", "Sr", "Sr", "Sr", "Sr", "Sr", "Sr", "Sr", "Sr", "Sr", "Sr", "Sr", "Sr", "Sr", "Sr", "Sr", "Sr"], "positions_angstrom": [[-3.062, -7.07, 5.5], [-4.592, -4.419, 5.5], [-6.123, -1.768, 5.5], [-7.654, 0.883, 5.5], [-0.001, -7.07, 5.5], [-1.531, -4.419, 5.5], [-3.062, -1.768, 5.5], [-4.592, 0.883, 5.5], [-7.654, -4.419, 5.5], [-9.184, -1.768, 5.5], [-0.001, -1.768, 5.5], [1.53, -9.721, 5.5], [-6.123, -7.07, 5.5], [-4.593, -7.954, 6.615], [-6.124, -5.303, 6.615], [-7.654, -2.652, 6.615], [-9.185, -0.0, 6.615], [-1.532, -7.954, 6.615], [-3.062, -5.303, 6.615], [-4.593, -2.652, 6.615], [-6.124, -0.0, 6.615], [1.529, -7.954, 6.615], [-0.001, -5.303, 6.615], [-1.532, -2.652, 6.615], [-3.062, -0.0, 6.615], [-0.001, -0.0, 6.615], [-4.593, -6.186, 7.781], [-6.124, -3.535, 7.781], [-7.654, -0.884, 7.781], [-9.185, 1.767, 7.781], [-1.532, -6.186, 7.781], [-3.062, -3.535, 7.781], [-4.593, -0.884, 7.781], [-3.062, -8.837, 7.781], [1.53, -6.186, 7.781], [-0.001, -3.535, 7.781], [-1.532, -0.884, 7.781], [-0.001, -8.837, 7.781], [-7.654, -6.186, 7.781], [-3.061, -7.07, 9.956], [-4.592, -4.418, 9.956], [-6.122, -1.767, 9.956], [-7.653, 0.884, 9.956], [0.0, -7.07, 9.956], [-1.531, -4.418, 9.956], [-3.061, -1.767, 9.956], [-4.592, 0.884, 9.956], [-7.653, -4.418, 9.956], [-9.184, -1.767, 9.956], [0.0, -1.767, 9.956], [1.531, -9.72, 9.956], [-6.122, -7.07, 9.956], [-4.583, -6.165, 12.08], [-6.117, -3.511, 12.162], [-7.658, -0.906, 12.138], [-9.201, 1.757, 12.08], [-1.503, -6.182, 12.141], [-3.053, -3.512, 12.175], [-4.573, -0.898, 12.178], [-3.039, -8.852, 12.088], [1.532, -6.184, 12.185], [-0.017, -3.546, 12.166], [-1.553, -0.891, 12.172], [0.017, -8.848, 12.167], [-7.667, -6.166, 12.128], [-4.589, -7.956, 13.171], [-6.114, -5.293, 13.243], [-7.657, -2.646, 13.33], [-9.192, -0.004, 13.254], [-1.522, -7.964, 13.263], [-3.049, -5.3, 13.252], [-4.58, -2.642, 13.351], [-6.12, -0.013, 13.258], [1.542, -7.949, 13.327], [0.002, -5.314, 13.339], [-1.541, -2.649, 13.349], [-3.057, -0.012, 13.352], [-0.007, 0.005, 13.242], [-3.077, -7.079, 14.334], [-4.579, -4.456, 14.412], [-6.148, -1.76, 14.485], [-7.656, 0.898, 14.329], [-0.005, -7.096, 14.492], [-1.525, -4.446, 14.483], [-3.056, -1.765, 14.565], [-4.629, 0.894, 14.432], [-7.618, -4.417, 14.474], [-9.196, -1.746, 14.488], [0.028, -1.737, 14.413], [1.56, -9.7, 14.47], [-6.107, -7.076, 14.317], [-4.623, -6.34, 16.423], [-5.804, -3.561, 16.762], [-7.86, -0.59, 16.688], [-9.044, 1.859, 16.422], [-1.697, -6.54, 16.697], [-3.069, -4.104, 16.779], [-5.074, -0.608, 16.799], [-3.243, -8.748, 16.461], [1.59, -6.217, 16.81], [-0.205, -3.22, 16.771], [-1.039, -0.581, 16.78], [-0.122, -9.162, 16.771], [-7.312, -6.158, 16.65], [-11.255, -2.517, 19.25], [-7.172, -2.203, 19.283], [-13.729, 0.872, 18.967], [-8.956, -5.911, 19.289], [-15.504, -2.874, 19.365], [-6.538, -9.412, 19.352], [-12.976, -6.321, 19.364], [-13.484, -1.52, 22.928], [-9.323, -1.168, 22.982], [-15.886, 1.868, 22.943], [-11.088, -4.933, 22.981], [-6.936, -4.575, 22.983], [-8.689, -8.361, 22.948], [-15.24, -5.322, 22.979], [-15.677, -0.552, 26.493], [-11.523, -0.173, 26.493], [-7.368, 0.205, 26.493], [-13.272, -3.96, 26.493], [-9.117, -3.582, 26.493], [-10.867, -7.369, 26.493], [-6.712, -6.99, 26.493], [-11.304, -2.572, 29.995], [-7.15, -2.193, 29.995], [-13.709, 0.837, 29.995], [-8.899, -5.98, 29.995], [-15.458, -2.951, 29.995], [-6.494, -9.389, 29.995], [-13.053, -6.359, 29.995]]}, "structure_relaxed_by_DFT": {"cell_angstrom": [[-10.714, 2.651, 0.0], [3.061, -10.604, 0.0], [0.0, 0.0, 35.495]], "elements": ["Ti", "Ti", "Ti", "Ti", "Ti", "Ti", "Ti", "Ti", "Ti", "Ti", "Ti", "Ti", "Ti", "C", "C", "C", "C", "C", "C", "C", "C", "C", "C", "C", "C", "C", "Ti", "Ti", "Ti", "Ti", "Ti", "Ti", "Ti", "Ti", "Ti", "Ti", "Ti", "Ti", "Ti", "Ga", "Ga", "Ga", "Ga", "Ga", "Ga", "Ga", "Ga", "Ga", "Ga", "Ga", "Ga", "Ga", "Ti", "Ti", "Ti", "Ti", "Ti", "Ti", "Ti", "Ti", "Ti", "Ti", "Ti", "Ti", "Ti", "C", "C", "C", "C", "C", "C", "C", "C", "C", "C", "C", "C", "C", "Ti", "Ti", "Ti", "Ti", "Ti", "Ti", "Ti", "Ti", "Ti", "Ti", "Ti", "Ti", "Ti", "Ga", "Ga", "Ga", "Ga", "Ga", "Ga", "Ga", "Ga", "Ga", "Ga", "Ga", "Ga", "Ga", "Sr", "Sr", "Sr", "Sr", "Sr", "Sr", "Sr", "Sr", "Sr", "Sr", "Sr", "Sr", "Sr", "Sr", "Sr", "Sr", "Sr", "Sr", "Sr", "Sr", "Sr", "Sr", "Sr", "Sr", "Sr", "Sr", "Sr", "Sr"], "positions_angstrom": [[-3.062, -7.07, 5.5], [-4.592, -4.419, 5.5], [-6.123, -1.768, 5.5], [-7.654, 0.883, 5.5], [-0.001, -7.07, 5.5], [-1.531, -4.419, 5.5], [-3.062, -1.768, 5.5], [-4.592, 0.883, 5.5], [-7.654, -4.419, 5.5], [-9.184, -1.768, 5.5], [-0.001, -1.768, 5.5], [1.53, -9.721, 5.5], [-6.123, -7.07, 5.5], [-4.593, -7.954, 6.615], [-6.124, -5.303, 6.615], [-7.654, -2.652, 6.615], [-9.185, -0.0, 6.615], [-1.532, -7.954, 6.615], [-3.062, -5.303, 6.615], [-4.593, -2.652, 6.615], [-6.124, -0.0, 6.615], [1.529, -7.954, 6.615], [-0.001, -5.303, 6.615], [-1.532, -2.652, 6.615], [-3.062, -0.0, 6.615], [-0.001, -0.0, 6.615], [-4.593, -6.186, 7.781], [-6.124, -3.535, 7.781], [-7.654, -0.884, 7.781], [-9.185, 1.767, 7.781], [-1.532, -6.186, 7.781], [-3.062, -3.535, 7.781], [-4.593, -0.884, 7.781], [-3.062, -8.837, 7.781], [1.53, -6.186, 7.781], [-0.001, -3.535, 7.781], [-1.532, -0.884, 7.781], [-0.001, -8.837, 7.781], [-7.654, -6.186, 7.781], [-3.061, -7.07, 9.956], [-4.592, -4.418, 9.956], [-6.122, -1.767, 9.956], [-7.653, 0.884, 9.956], [0.0, -7.07, 9.956], [-1.531, -4.418, 9.956], [-3.061, -1.767, 9.956], [-4.592, 0.884, 9.956], [-7.653, -4.418, 9.956], [-9.184, -1.767, 9.956], [0.0, -1.767, 9.956], [1.531, -9.72, 9.956], [-6.122, -7.07, 9.956], [-4.585, -6.164, 12.085], [-6.126, -3.511, 12.168], [-7.662, -0.912, 12.141], [-9.205, 1.755, 12.085], [-1.498, -6.183, 12.146], [-3.055, -3.512, 12.177], [-4.572, -0.899, 12.179], [-3.038, -8.852, 12.089], [1.531, -6.186, 12.191], [-0.015, -3.554, 12.172], [-1.554, -0.893, 12.176], [0.023, -8.843, 12.173], [-7.671, -6.164, 12.137], [-4.59, -7.956, 13.164], [-6.122, -5.286, 13.248], [-7.667, -2.648, 13.339], [-9.197, -0.015, 13.257], [-1.51, -7.959, 13.263], [-3.045, -5.295, 13.249], [-4.584, -2.642, 13.344], [-6.12, -0.016, 13.251], [1.542, -7.941, 13.341], [0.009, -5.319, 13.35], [-1.541, -2.652, 13.344], [-3.055, -0.01, 13.348], [-0.014, 0.006, 13.245], [-3.073, -7.08, 14.323], [-4.585, -4.455, 14.413], [-6.148, -1.762, 14.473], [-7.657, 0.894, 14.319], [-0.001, -7.094, 14.507], [-1.521, -4.444, 14.473], [-3.06, -1.768, 14.554], [-4.623, 0.896, 14.423], [-7.622, -4.415, 14.487], [-9.195, -1.752, 14.503], [0.026, -1.745, 14.415], [1.554, -9.699, 14.47], [-6.11, -7.075, 14.314], [-4.582, -6.385, 16.399], [-5.45, -3.301, 16.758], [-7.974, -0.513, 16.723], [-9.039, 1.874, 16.396], [-1.709, -6.706, 16.727], [-3.021, -4.273, 16.745], [-5.208, -0.575, 16.749], [-3.255, -8.781, 16.413], [1.633, -6.229, 16.805], [-0.537, -3.061, 16.761], [-0.934, -0.484, 16.748], [-0.128, -9.525, 16.77], [-7.162, -6.073, 16.699], [-11.202, -2.491, 19.12], [-7.187, -2.267, 19.202], [-13.759, 0.858, 18.898], [-9.035, -5.892, 19.202], [-15.517, -2.856, 19.339], [-6.595, -9.418, 19.333], [-13.012, -6.34, 19.342], [-13.471, -1.521, 22.856], [-9.322, -1.168, 22.931], [-15.89, 1.838, 22.875], [-11.103, -4.923, 22.933], [-6.948, -4.591, 22.942], [-8.72, -8.348, 22.879], [-15.252, -5.333, 22.939], [-15.678, -0.543, 26.461], [-11.524, -0.165, 26.461], [-7.369, 0.214, 26.461], [-13.273, -3.952, 26.461], [-9.118, -3.573, 26.461], [-10.868, -7.36, 26.461], [-6.713, -6.982, 26.461], [-11.305, -2.563, 29.963], [-7.15, -2.185, 29.963], [-13.71, 0.845, 29.963], [-8.9, -5.972, 29.963], [-15.459, -2.942, 29.963], [-6.494, -9.38, 29.963], [-13.054, -6.351, 29.963]]}, "work_of_adhesion_is_capped": "The calculated work to part is larger than the metal's own work of cohesion, so the work of adhesion is the latter. The work to part is the interface's, and a margin of under about 0.1 J/m² doesn't settle which would break first.", "notes_on_the_results": {"warnings": ["The ceramic's top, from which the height is taken, is at its highest Ga, and 0.23 Å above the bare face's. Of the atoms in its outer 1 Å, 10 of 13 Ga have risen by 0.13 to 0.23 Å and 3 of 13 Ga have sunk by 0.16 to 0.18 Å."]}, "run_times": ["search of a film's placings with PET-MAD (132 atoms): 148 s on 16 vCPUs (AMD EPYC).", "r²SCAN+rVV10 relaxation of a slab, 5 runs (28 to 132 atoms): 35 to 2,137 s each on 16 vCPUs (AMD EPYC)."]}